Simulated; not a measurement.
{"formula": "Sc5Ni4Ge6", "space_group": "Immm", "property": "Bader charges", "method": {"name": "r²SCAN, with Bader's analysis of the density", "program": "our DFT code", "known_error": "In our tests on over 100 crystals, our DFT code's and VASP's mean charges of an element differed by 0.01 e in the median, and by about 0.3 e at most, in perchlorates, where our DFT code's match a calculation with all the electrons."}, "notes": ["Sites are numbered by element in the order of the structure's list, and are given only where an element's atoms differ by 0.05 e or more.", "A Bader charge is not an oxidation state: in a salt it's usually smaller, and in an alloy it also counts how the atoms share the space.", "Our own script averages the atoms' charges, and gives any maximum of the density on a bond between two like atoms of a non-metal or metalloid to those atoms.", "Electrons between the atoms, as in an electride, count as an atom's unless the density has a maximum there."], "structure": {"cell": {"a": 3.95, "b": 9.284, "c": 13.197}, "sites": [["Sc", "2a", 0, 0, 0], ["Sc", "4h", 0, 0.1707, 0.5], ["Sc", "4i", 0, 0, 0.2705], ["Ni", "8l", 0, 0.2689, 0.1733], ["Ge", "4j", 0.5, 0, 0.406], ["Ge", "8l", 0, 0.3642, 0.3499]], "relaxed_in": "r²SCAN", "starting_structure": "a calculated one, made by putting other elements into a structure from the Materials Project or the Crystallography Open Database and relaxing it with the learned potential PET-OMat"}, "values": {"mean_charges_e": {"Sc": 1.55, "Ni": -0.48, "Ge": -0.97}, "charges_of_unlike_sites_e": {"Ge1": -1.17, "Ge2": -0.87}, "mean_basin_volumes_Å3": {"Sc": 11.3, "Ni": 15.2, "Ge": 20.8}}, "ground_state": {"method": "r²SCAN", "program": "our DFT code", "energy_above_hull_meV_per_atom": 8, "magnetic_order": "none"}, "run_times": {"this_property": ["Our DFT code, r²SCAN single point with Bader charges (15 atoms, 432 k-points): 25 s on 16 vCPUs (AMD EPYC)."]}}